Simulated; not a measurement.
{"formula": "Sr2CaRh", "space_group": "Cmcm", "property": "relaxed structure and formation energy", "method": {"name": "r²SCAN+rVV10", "program": "dft", "known_error": "On layered crystals in our tests, it missed measured formation enthalpies by 0.08 eV per atom and volumes by 1.9% on average. Its competing phases and elements may have used any of our builds. Put on one zero, their energies agreed within 0.13 meV per atom in nine of ten, but about one magnetic run in fifty ended in another state."}, "notes": ["A learned potential took the relaxation's first steps, and DFT finished it. No distortion of lower symmetry was looked for, except any that an order of spins or orbitals brings, so the crystal may be unstable against one.", "The hull is built from a list of measured and predicted phases of these elements, in the same method. Most of those were relaxed by a learned potential and then loosely by DFT, which in a few left the potential's cell as it was.", "In our tests the cohesive energies of 22 transition metals missed by 0.4 eV per atom on average, and a compound carries its elements' errors in proportion.", "The states at the Fermi level are averaged over about 0.1 eV.", "The formation energy is relative to fcc Sr (ferromagnetic in r²SCAN+rVV10, unlike the real metal; the moments lower that metal by about 8 meV per Sr atom), fcc Ca and fcc Rh.", "Our list of phases has no other structure of this formula, so none was compared."], "caution": "Some of these results are doubtful; see the notes after them.", "structure": {"cell": {"a": 4.131, "b": 13.457, "c": 9.893}, "sites": [["Sr", "8f", 0, 0.1473, 0.071], ["Ca", "4c", 0, 0.4052, 0.25], ["Rh", "4c", 0, 0.7628, 0.25]], "relaxed_in": "r²SCAN+rVV10", "before_relaxation": {"source": "a calculated one from the Alexandria database", "space_group": "Cmcm", "cell": {"a": 4.161, "b": 13.442, "c": 10.012}, "sites": [["Sr", "8f", 0, 0.1465, 0.0698], ["Ca", "4c", 0, 0.4059, 0.25], ["Rh", "4c", 0, 0.7613, 0.25]]}}, "values": {"formation_energy_eV_per_atom": -0.179, "energy_above_hull_meV_per_atom": 36, "cohesive_energy_eV_per_atom": 3.16, "band_gap_eV": 0.0, "states_at_fermi_level_per_eV_per_atom": 0.62, "unenhanced_sommerfeld_coefficient_mJ_per_K2_per_mol_of_atoms": 1.46, "density_g_per_cm3": 3.84, "volume_Å3_per_atom": 34.37, "magnetic_order": "none", "dimensions_of_bonding": 2, "is_polar": false, "nearest_neighbours_Å": {"Ca–Rh": 2.82, "Sr–Rh": 3.13}, "neighbours": {"Sr": "3 Rh (2 at 3.13 and 1 at 3.40 Å), 3 Sr (1 at 3.54 and 2 at 3.73 Å) and 3 Ca (2 at 3.85 and 1 at 3.90 Å)", "Ca": "2 Rh at 2.82 Å (94° apart) and 6 Sr (4 at 3.85 and 2 at 3.90 Å)", "Rh": "2 Ca at 2.82 Å (94° apart) and 6 Sr (4 at 3.13 and 2 at 3.40 Å)"}, "lowest_mixture_of_other_formulas": [{"formula": "Sr6Rh", "space_group": "Pnma", "share_of_atoms": 0.583, "formation_energy_eV_per_atom": -0.127, "structure_is_from": "Alexandria"}, {"formula": "Ca5Rh2", "space_group": "C2/c", "share_of_atoms": 0.292, "formation_energy_eV_per_atom": -0.304, "structure_is_from": "Alexandria"}, {"formula": "CaRh2", "space_group": "P6_3/mmc", "share_of_atoms": 0.125, "formation_energy_eV_per_atom": -0.424, "structure_is_by_analogy": true}], "energy_above_that_mixture_meV_per_atom": 36}, "notes_on_the_results": {"notes": ["The strongest bonds, judged by their lengths, form layers, and the shortest contact between those is Sr–Sr at 4.20 Å.", "The relaxed crystal is itself among the listed phases, one from Alexandria.", "No lower state came from starting with parallel or opposed spins. The first, coarse run had moments, which died in the relaxation.", "The Sr–Sr contact of 4.20 Å isn't counted as a bond, but is at most 5% longer than the bonds in Sr metal, so the crystal's bonding may well be three-dimensional after all."]}, "run_times": {"relaxation_and_ground_state": ["The learned potential PET-MAD, first guess at the structure, which DFT may not use (8 atoms): 20 s on 4 vCPUs (AMD EPYC).", "r²SCAN+rVV10 single point, 8 runs: from 8 s (8 atoms, 144 k-points, light settings) to 64 s (16 atoms, 72 k-points, spin-polarised, light settings) on 4 vCPUs, summing to 4.0 min.", "r²SCAN+rVV10 single point (16 atoms, 72 k-points, spin-polarised, light settings): 10 s on 16 vCPUs (AMD EPYC).", "r²SCAN+rVV10 relaxation, 2 runs (8 atoms, 144 k-points, spin-polarised, 4 steps): 22 to 26 s each on 16 vCPUs (AMD EPYC).", "r²SCAN+rVV10 single point with band energies (8 atoms, 160 k-points, bands at 160 k-points): 13 s on 16 vCPUs (AMD EPYC).", "Together these used 36 vCPU-minutes."]}}